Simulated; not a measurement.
{"formula": "La6CoRh", "space_group": "R-3", "property": "plasma frequency and Fermi velocity", "method": {"name": "r²SCAN", "program": "The DFT code and BoltzTraP2 26.3.1", "known_error": "In our tests on 28 metals, its plasma frequencies missed the measured ones by 13% in the median and were mostly too high, most of all in the magnets Fe and FeSn, at 1.7 and 2.6 times the measured."}, "notes": ["BoltzTraP2 interpolated the bands from 1074 irreducible k-points. The sums over the Fermi surface are at 300 K, without spin–orbit coupling. The plasma frequency is Drude's, unscreened. All electrons are taken to have one mean free path λ, which isn't calculated. Correlations that make electrons heavier are left out.", "The remaining notes are on the crystal's structure and ground state.", "r²SCAN puts the magnetic metals Cr, Fe and Co too low in energy beside many of their compounds, so one that has been made can seem unstable, most of all where that element is among its competing phases."], "structure": {"cell": {"a": 6.876, "c": 19.881}, "sites": [["La", "18f", 0.0003, 0.3269, 0.9185], ["Co", "3a", 0, 0, 0], ["Rh", "3b", 0, 0, 0.5]], "relaxed_in": "r²SCAN", "starting_structure": "a calculated one from the Alexandria database"}, "values": {"plasma_frequency_eV": 2.48, "rms_fermi_velocity_1e5_m_per_s": 2.97, "resistivity_times_mean_free_path_1e-16_ohm_m2": 25.2, "lowest_plasma_frequency_eV": 2.47, "highest_plasma_frequency_eV": 2.5, "resistivity_times_mean_free_path_along_best_axis_1e-16_ohm_m2": 24.9, "resistivity_times_mean_free_path_along_worst_axis_1e-16_ohm_m2": 25.3}, "ground_state": {"method": "r²SCAN", "program": "dft", "energy_above_hull_meV_per_atom": 75, "magnetic_order": "none"}, "notes_on_the_results": {"notes": ["The plasma frequency is 2.47 eV in the ab plane and 2.50 along c, with a root mean square of 2.48. On their own k-mesh, these sums have 0.91 states per eV and atom at the Fermi level.", "The resistivity times λ is 25.3 × 10⁻¹⁶ Ω m² in the ab plane and 24.9 along c, with a harmonic mean of 25.2."]}, "run_times": {"this_property": ["r²SCAN single point with band energies, 7 runs (8 atoms, 196 k-points): from 12 s (bands at 56 k-points) to 84 s (bands at 1,074 k-points) on 16 vCPUs, summing to 3.8 min.", "BoltzTraP2, band interpolation and Boltzmann transport, 4 runs (8 atoms, 8 bands): from 2 s (56 irreducible k-points) to 6 s (1,074 irreducible k-points) on 4 vCPUs (AMD EPYC), summing to 13 s.", "Together these used 62 vCPU-minutes."]}}